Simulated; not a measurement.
{"formula": "YbTaF7", "space_group": "P2_1/m", "property": "refractive index and optical absorption", "method": {"name": "r²SCAN by independent particles, moved to HSE06's gap, without excitons, local fields, phonons or spin–orbit coupling", "program": "dft", "known_error": "We have no test on compounds of ytterbium, and in our tests on 54 other crystals with direct gaps over 1.2 eV, it missed the refractive index measured below the gap by 3% on average."}, "notes": ["The onsets share the error of HSE06's gap. In our tests on two compounds of divalent ytterbium, HSE06's gap without spin–orbit coupling was 0.3 and 0.85 eV narrower than the measured one.", "HSE06 puts ytterbium's filled 4f levels too high, so a gap that starts from them is too narrow, and far too narrow with the coupling.", "Coordinates of k are in the reciprocal axes of the conventional cell.", "The remaining notes are on the crystal's structure and ground state.", "r²SCAN binds trivalent Yb too weakly, by about 0.6 eV for each Yb atom beyond its usual error, and divalent YbCl₂ by 0.4, in our tests against measurement.", "r²SCAN puts ytterbium's filled 4f states too high, so the real gap may be much wider than r²SCAN's.", "The ground state's two gaps alone don't show whether spin–orbit coupling has inverted the bands.", "With spin–orbit coupling a gap in r²SCAN is usually too narrow, unless the bands are inverted, so it needn't be nearer the real one than the gap without."], "caution": "Some of these results are doubtful; see the notes after them.", "values": {"refractive_index_at_long_wavelengths": 2.22, "electronic_permittivity": 4.95, "refractive_index_at_589_nm": 0.0, "birefringence_at_long_wavelengths": 0.149, "birefringence_at_589_nm": 0.0, "abbe_number": null, "onset_of_direct_absorption_at_1_per_μm_eV": 1.55, "onset_above_band_gap_eV": 0.0, "onset_of_direct_absorption_at_10_per_μm_eV": 1.57, "direct_absorption_at_589_nm_per_μm": 0, "efficiency_of_an_ideal_solar_cell_0.5_μm_thick_by_direct_absorption_percent": 13.3}, "structure": {"cell": {"a": 4.766, "b": 7.025, "c": 6.499, "beta": 94.09}, "sites": [["Yb", "2e", 0.0301, 0.25, 0.3174], ["Ta", "2e", 0.4746, 0.25, 0.7805], ["F", "2e", 0.1702, 0.25, 0.961], ["F", "2e", 0.6019, 0.25, 0.4953], ["F", "2e", 0.6662, 0.25, 0.0609], ["F", "4f", 0.1913, 0.074, 0.6325], ["F", "4f", 0.312, 0.5167, 0.2177]], "relaxed_in": "r²SCAN", "starting_structure": "a guess, made by putting other elements into another crystal's structure, and relaxing or resizing it with learned potentials"}, "ground_state": {"method": "r²SCAN", "program": "dft", "energy_above_hull_meV_per_atom": 0, "magnetic_order": "none"}, "notes_on_the_results": {"notes": ["The shift to HSE06's gap, of 1.20 eV, is probably set by d or f levels. It would then be false for the other transitions, and this spectrum far from the real one.", "Every transition is moved up by 1.20 eV, which makes the least direct gap 1.55 eV, as in HSE06. That is also its band gap.", "The transition across r²SCAN's least direct gap, at a point near k = (0.5, 0.33, −0.5), is weak: its Kane energy 2|p|²/m is 0.02 eV, as a mean over polarisations. Several states lie at each end, and the Kane energy is summed over those at one end. No transition at that point up to 3.0 eV higher has a mean Kane energy of 1 eV. But absorption is strong just above that gap, so the transition across the least direct gap doesn't describe the edge.", "Up to 9 eV, the mean ε₂, smoothed by 0.1 eV, has peaks of 19 at 1.7 eV, 0.91 at 3.6 eV, 0.54 at 4.4 eV and 0.68 at 6.6 eV.", "Light of 589 nm lies above the direct gap, so the index there is the real part of a complex one, which we haven't tested and which can change fast with the wavelength. The index rises by 0.9042 from 656 to 486 nm, for an Abbe number of -1.1, which doesn't count, since the crystal absorbs at or near those wavelengths.", "The mean indices, the absorption, its onsets and the efficiency are from n and k averaged over the three principal polarisations, whose permittivities are the eigenvalues of the complex tensor. The electronic permittivity is the mean of those eigenvalues in the static limit, and so needn't be the mean index squared. At 589 nm the three polarisations have indices of 0.00, 0.00 and 0.00, and coefficients 4πk/λ of 22, 32 and 25 per μm. Where the polarisations differ much, a real film or powder can be far from their mean, depending on its grains' size and orientation. For the first, second and third polarisations, ε₁ is negative, with next to no ε₂, so no transition absorbs that light and it is reflected. The index, which is the real part of a complex one, is then nearly zero. The coefficient only says how fast the light dies away inside the crystal, and counts as zero in the mean. Strong transitions at lower photon energies push at least one polarisation's ε₁ near or below zero there. Local fields and those transitions' lifetimes would move and weaken that resonance, so the values at this wavelength are only rough.", "Sunlight (AM1.5G) offers 27.4 mA/cm² above the band gap of 1.55 eV, of which a film 500 nm thick on a mirror, with no reflection at its front, absorbs 11.8. With only the radiative loss of a perfect absorber with that gap, a film's efficiency would be 13.3%. That is as uncertain as the absorption near the edge.", "At photon energies where a polarisation has a negative ε₁ and an ε₂ under 0.05, it reflects light and hardly absorbs it, so its k counts as zero in the absorption, the onsets and the efficiency. That holds for a uniform film, and for these smeared lines, which have no far tails. Lines with tails could absorb much of that light, and so could a film of very fine grains, unless all three ε₁ are negative. Counting that k would raise the efficiency from 13.3 to 22.6%. Part of the solar current comes from photon energies at which a polarisation has a negative ε₁, and a flat face would reflect over 90% of its light. Leaving those k out would lower the efficiency from 13.3 to 11.4%.", "The shift exceeds the gap that it corrects, so the strength of the absorption near the edge is uncertain. r²SCAN misplaces the f levels of Yb, so the transitions from or to them are unreliable.", "Spin–orbit coupling, which is left out, narrows the least direct gap by 0.56 eV, and may move the onsets by as much. A solar cell's efficiency could be far from this one."]}, "run_times": {"this_property": ["HSE06 single point with band energies (18 atoms, 72 k-points, bands at 7 k-points): 5.2 min on 16 vCPUs (AMD EPYC).", "r²SCAN single point with independent-particle optics (18 atoms, 168 k-points, 84-point k-mesh for the optics, 156 bands, k·p interpolation between the k-points): 33 s on 16 vCPUs (Intel Xeon).", "r²SCAN single point with independent-particle optics (18 atoms, 168 k-points, 1 k-point for the optics, 41 empty bands): 21 s on 16 vCPUs (Intel Xeon).", "Together these used 98 vCPU-minutes."]}}